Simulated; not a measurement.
{"formula": "HfTiPdCu", "space_group": "P4mm", "property": "Bader charges", "method": {"name": "r²SCAN, with Bader's analysis of the density", "program": "our DFT code", "known_error": "In our tests on over 100 crystals, our DFT code's and VASP's mean charges of an element differed by 0.01 e in the median, and by about 0.3 e at most, in perchlorates, where our DFT code's match a calculation with all the electrons."}, "notes": ["A Bader charge is not an oxidation state: in a salt it's usually smaller, and in an alloy it also counts how the atoms share the space.", "Our own script averages the atoms' charges, and gives any maximum of the density on a bond between two like atoms of a non-metal or metalloid to those atoms.", "Electrons between the atoms, as in an electride, count as an atom's unless the density has a maximum there.", "The values leave out spin–orbit coupling."], "structure": {"cell": {"a": 3.229, "c": 6.174}, "sites": [["Hf", "1a", 0, 0, 0], ["Ti", "1b", 0.5, 0.5, 0.301], ["Pd", "1a", 0, 0, 0.5273], ["Cu", "1b", 0.5, 0.5, 0.7546]], "relaxed_in": "r²SCAN", "starting_structure": "a calculated one from the Alexandria database"}, "values": {"mean_charges_e": {"Hf": 0.56, "Ti": 1.06, "Pd": -1.04, "Cu": -0.57}, "mean_basin_volumes_Å3": {"Hf": 18.3, "Ti": 11.8, "Pd": 19.4, "Cu": 14.9}}, "ground_state": {"method": "r²SCAN", "program": "our DFT code", "energy_above_hull_meV_per_atom": 40, "magnetic_order": "none"}, "run_times": {"this_property": ["Our DFT code, r²SCAN single point with Bader charges (4 atoms, 3,150 k-points): 42 s on 4 vCPUs (AMD EPYC)."]}}